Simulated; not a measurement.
{"formula": "Y2Ir3Ge5", "space_group": "Ibam", "property": "plasma frequency and Fermi velocity", "method": {"name": "r²SCAN", "program": "The DFT code and BoltzTraP2 26.3.1", "known_error": "In our tests on 28 metals, its plasma frequencies missed the measured ones by 13% in the median and were mostly too high, most of all in the magnets Fe and FeSn, at 1.7 and 2.6 times the measured."}, "notes": ["BoltzTraP2 interpolated the bands from 698 irreducible k-points. The sums over the Fermi surface are at 300 K, without spin–orbit coupling. The plasma frequency is Drude's, unscreened. All electrons are taken to have one mean free path λ, which isn't calculated. Correlations that make electrons heavier are left out."], "values": {"plasma_frequency_eV": 2.45, "rms_fermi_velocity_1e5_m_per_s": 3.43, "resistivity_times_mean_free_path_1e-16_ohm_m2": 31.5, "lowest_plasma_frequency_eV": 2.38, "highest_plasma_frequency_eV": 2.49, "resistivity_times_mean_free_path_along_best_axis_1e-16_ohm_m2": 30.4, "resistivity_times_mean_free_path_along_worst_axis_1e-16_ohm_m2": 33.1}, "structure": {"cell": {"a": 10.2, "b": 11.712, "c": 6.007}, "sites": [["Y", "8j", 0.2252, 0.3662, 0], ["Ir", "4a", 0, 0, 0.25], ["Ir", "8j", 0.1116, 0.642, 0], ["Ge", "4b", 0.5, 0, 0.25], ["Ge", "8g", 0, 0.2239, 0.25], ["Ge", "8j", 0.1612, 0.0986, 0]], "relaxed_in": "r²SCAN", "starting_structure": "a calculated one from the Materials Project"}, "ground_state": {"method": "r²SCAN", "program": "dft", "energy_above_hull_meV_per_atom": 0, "magnetic_order": "none"}, "notes_on_the_results": {"notes": ["The plasma frequency is 2.49 eV along c, 2.47 along a and 2.38 along b, with a root mean square of 2.45.", "The resistivity times λ is 30.4 × 10⁻¹⁶ Ω m² along b, 31.1 along c and 33.1 along a, with a harmonic mean of 31.5."]}, "run_times": {"this_property": ["r²SCAN single point with band energies, 7 runs (20 atoms, 144 k-points): from 17 s (bands at 106 k-points) to 99 s (bands at 698 k-points) on 16 vCPUs (AMD EPYC), summing to 5.2 min.", "BoltzTraP2, band interpolation and Boltzmann transport, 4 runs (20 atoms, 6 bands): from 2 s (51 irreducible k-points) to 5 s (698 irreducible k-points) on 4 vCPUs (AMD EPYC), summing to 12 s.", "Together these used 84 vCPU-minutes."]}}